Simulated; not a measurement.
{"formula": "Nb6FeRu", "space_group": "I4/mmm", "property": "Bader charges", "method": {"name": "r²SCAN, with Bader's analysis of the density", "program": "our DFT code", "known_error": "In our tests on over 100 crystals, our DFT code's and VASP's mean charges of an element differed by 0.01 e in the median, and by about 0.3 e at most, in perchlorates, where our DFT code's match a calculation with all the electrons."}, "notes": ["Sites are numbered by element in the order of the structure's list, and are given only where an element's atoms differ by 0.05 e or more.", "A Bader charge is not an oxidation state: in a salt it's usually smaller, and in an alloy it also counts how the atoms share the space.", "Our own script averages the atoms' charges, and gives any maximum of the density on a bond between two like atoms of a non-metal or metalloid to those atoms.", "Electrons between the atoms, as in an electride, count as an atom's unless the density has a maximum there.", "The remaining notes are on the crystal's structure and ground state.", "r²SCAN puts the magnetic metals Cr, Fe and Co too low in energy beside many of their compounds, so one that has been made can seem unstable, most of all where that element is among its competing phases.", "r²SCAN can give a metal moments that are too large, or that the real one lacks, and can choose the wrong order."], "values": {"mean_charges_e": {"Nb": 0.32, "Fe": -0.54, "Ru": -1.41}, "charges_of_unlike_sites_e": {"Nb1": 0.04, "Nb2": 0.47}, "mean_basin_volumes_Å3": {"Nb": 16.4, "Fe": 15.0, "Ru": 20.2}}, "structure": {"cell": {"a": 4.56, "c": 12.836}, "sites": [["Nb", "4e", 0, 0, 0.2488], ["Nb", "8g", 0, 0.5, 0.1206], ["Fe", "2a", 0, 0, 0], ["Ru", "2b", 0, 0, 0.5]], "relaxed_in": "r²SCAN", "starting_structure": "a calculated one from the Alexandria database"}, "ground_state": {"method": "r²SCAN", "program": "our DFT code", "energy_above_hull_meV_per_atom": 56, "magnetic_order": "antiferromagnetic"}, "run_times": {"this_property": ["Our DFT code, r²SCAN single point with Bader charges (16 atoms, 324 k-points, spin-polarised): 39 s on 16 vCPUs (AMD EPYC)."]}}